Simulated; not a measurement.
{"formula": "CeVO4", "space_group": "I4_1/amd", "property": "relaxed structure and ground state", "method": {"name": "r²SCAN+rVV10", "program": "dft", "in_general": "The crystal is relaxed with density functional theory in a plane-wave PAW code, using r²SCAN+rVV10, with spin. That is r²SCAN, a meta-GGA functional, with the nonlocal rVV10 term for dispersion forces. DFT starts from a learned potential's guess (PET-MAD or PET-OMat) where that lies near the starting structure, and from the starting structure too where the guess goes far. A few collinear magnetic orders are tried wherever a moment survives, and the relaxation keeps the starting symmetry unless such an order lowers it. All this is at 0 K, for perfectly ordered crystals, without zero-point energy, spin–orbit coupling or a Hubbard U.", "caveats": ["The ground state's runs didn't search the filling of the open d or f shell, so a state of lower energy, perhaps with a gap, may have been missed."]}, "notes": ["r²SCAN leaves the 4f electron of trivalent Ce at the Fermi level, which can make an insulator a metal. A partly filled 4f shell has several states in r²SCAN, and a calculation can end in one that is up to 0.1 eV per atom above the lowest."], "caution": "Some of these results are doubtful; see the notes after them.", "structure": {"origin_choice": 2, "cell": {"a": 7.348, "c": 6.454}, "sites": [["Ce", "4a", 0, 0.75, 0.125], ["V", "4b", 0, 0.25, 0.375], ["O", "16h", 0, 0.0702, 0.2056]], "relaxed_in": "r²SCAN+rVV10", "starting_structure": "a measured one from the Crystallography Open Database", "before_relaxation": {"space_group": "I4_1/amd", "origin_choice": 2, "cell": {"a": 7.383, "c": 6.485}, "sites": [["Ce", "4a", 0, 0.75, 0.125], ["V", "4b", 0, 0.25, 0.375], ["O", "16h", 0, 0.0717, 0.2066]]}}, "values": {"volume_Å3_per_atom": 14.52, "density_g_per_cm3": 4.86, "formation_energy_eV_per_atom": -3.264, "cohesive_energy_eV_per_atom": 6.71, "band_gap_eV": 0.0, "magnetic_order": "ferromagnetic", "net_spin_moment_μB_per_formula_unit": 1.0, "largest_atomic_spin_moment_μB": 0.84}, "measured": ["Measured at an unlisted temperature: a = 7.383 Å and c = 6.485 Å (Zeitschrift für Naturforschung B 45, 598, 1990; COD 7223689). The relaxed volume is 1.4% smaller. In the measured cell, the relaxed fractional coordinates put every atom within 0.02 Å of its measured place."], "notes_on_the_results": {"notes": ["Relaxed CeVO₄: space group I4_1/amd, 12 atoms in the primitive cell, 14.52 Å³ per atom, 4.86 g/cm³", "Neighbours: Ce has 8 O (4 at 2.41 and 4 at 2.51 Å) [distorted CeO₈ triangular dodecahedron]. V has 4 O at 1.71 Å [VO₄ tetrahedron, angles 101 to 114°]. O has 1 V at 1.71 Å and 2 Ce at 2.41 and 2.51 Å. The shortest Ce–V distance is 3.23 Å.", "Formation energy: −3.264 eV per atom, from fcc Ce (space group Fm-3m), bcc V (space group Im-3m) and O₂ molecules.", "Magnetism: undecided, since the runs disagree on how the lowest states rank. The results here are for one of them, which is ferromagnetic, with a net moment of 1.00 μB per formula unit (μ₀M = 0.134 T). The moments within atomic spheres, whose radii are about 0.4 of each atom's shortest bond and so grow with it, are Ce 0.84, V 0.09 μB.", "This is the lowest state found from nine collinear starts. On the structure relaxed from parallel spins, rougher runs with fewer k-points give the states these energies in meV per Ce, by the share of Ce–Ce pairs that are opposed: half at 4.01 Å, −35; all at 4.01 Å, −32; 3/4 at 4.01 Å, −32; parallel, 0. The lowest of them had no final run. The list leaves out further states, from +3.1 up.", "The list's differences are far larger than the final runs', so its states probably have other fillings of the orbitals, and those differences aren't couplings of the spins.", "Band gap (r²SCAN+rVV10): none, as the valence and conduction bands overlap, by at least 0.03 eV. The density of states at the Fermi level, averaged over about 0.1 eV, is 0.17 per eV per atom. Its spin polarisation is 85%, in favour of the majority spin. It is on the verge of being a half-metal, and isn't counted as one: the minority spin has a gap of 3.51 eV, with the Fermi level within 0.05 eV of its upper edge."]}, "run_times": {"this_calculation": ["r²SCAN+rVV10 single point, 8 runs (12 atoms): from 10 s (5×5×5 k-mesh, light settings) to 70 s (5×5×5 k-mesh, spin-polarised, light settings) on 4 vCPUs (AMD EPYC), summing to 4.0 min.", "r²SCAN+rVV10 single point, 6 runs (spin-polarised): from 15 s (24 atoms, 48 k-points, light settings) to 2.1 min (24 atoms, 256 k-points) on 16 vCPUs (AMD EPYC), summing to 5.1 min.", "r²SCAN+rVV10 single point, 2 runs (24 atoms, 256 k-points, spin-polarised): 6.6 to 7.4 min each on 32 vCPUs (Intel Xeon).", "r²SCAN+rVV10 relaxation, 3 runs (spin-polarised): from 39 s (12 atoms, 6×6×6 k-mesh, 7 steps) to 4.4 min (24 atoms, 108 k-points, 6 steps) on 16 vCPUs (AMD EPYC), summing to 7.2 min.", "r²SCAN+rVV10 relaxation (24 atoms, 108 k-points, spin-polarised, 6 steps): 8.2 min on 32 vCPUs (Intel Xeon).", "r²SCAN+rVV10 single point with band energies, 4 runs (12 atoms, 8×8×8 k-mesh, spin-polarised): from 17 s (bands at 13 k-points) to 34 s (bands at 427 k-points) on 16 vCPUs (AMD EPYC), summing to 1.8 min.", "Together these used 16 vCPU-hours."]}}